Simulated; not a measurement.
{"formula": "YCuO2", "space_group": "R-3m", "property": "point defect", "of": {"defect": "C on O's site"}, "method": {"name": "HSE06 supercell at one k-point, with the atoms held where r²SCAN left them after a search in PBEsol, and corrected for its size", "program": "VASP 6.6.1, with our DFT code for the band gap and the permittivities, and pydefect 0.10.1 for the correction", "known_error": "Only two deep acceptors' levels were checked, which were 0.06 and 0.13 eV deeper than measured."}, "notes": ["Charges from +4 to −2 were calculated, in a supercell of 64 atoms whose images lie 9.9 Å apart. There, at one mean-value k-point, away from Γ, VASP relaxed 24 defect structures with PBEsol, and then, with r²SCAN, the best at each charge that the defect held. A relaxation stops, often at its first step in the second functional, once it is predicted to gain under 4 meV more in the first or 8 meV in the second, and that gain is counted. One that runs out of steps may have up to 50 meV left. The size correction (after Kumagai and Oba) uses a static permittivity of 7.7 to 11.7 by axis.", "The remaining notes are on the crystal's structure and ground state.", "r²SCAN binds monovalent Cu in oxides too weakly against divalent Cu and the metal, by about 0.1 eV for each Cu atom in our test against measurement. So it makes Cu₂O unstable against CuO and Cu, though the real one is stable.", "r²SCAN puts Cu's and Ag's filled d levels too high, so such a compound's gap is typically 0.8 to 1.5 eV too narrow, and can close."], "caution": "Some of these results are doubtful; see the notes after them.", "structure": {"cell": {"a": 3.533, "c": 17}, "sites": [["Y", "3a", 0, 0, 0], ["Cu", "3b", 0, 0, 0.5], ["O", "6c", 0, 0, 0.3936]], "relaxed_in": "r²SCAN", "starting_structure": "a calculated one from the Materials Project"}, "values": {"host_band_gap_eV": 3.92, "stable_charges": null, "transition_levels": [{"charges": "+4/0", "above_valence_band_eV": null, "below_conduction_band_eV": null}, {"charges": "0/-1", "above_valence_band_eV": 2.11, "below_conduction_band_eV": 1.8}, {"charges": "-1/-2", "above_valence_band_eV": 2.84, "below_conduction_band_eV": 1.08}]}, "ground_state": {"method": "r²SCAN", "program": "our DFT code", "energy_above_hull_meV_per_atom": 21, "magnetic_order": "none"}, "notes_on_the_results": {"notes": ["VASP then ran HSE06 on eight of the defect's structures and on the perfect cell, with the atoms held. Those are the states that were stable in r²SCAN or might become so, and the hybrid hasn't tested any other charge. The valence-band top is the perfect cell's highest level, moved by r²SCAN's step from its k-point to the true top, and the gap of 3.9 eV is HSE06's by our DFT code.", "The study in r²SCAN has these doubts. The closed shell at a charge of +2 came out unstable beside a stable open one, from whose structure it wasn't started. So a lower form or spin of it may have been missed, and its energy and levels aren't settled. The hybrid ran only on its structures, so a level beside a charge of +2 isn't settled here either.", "As the Fermi level rises through the gap, the defect's charge seems to go from +4 to 0, then −1, then −2. (+4/0) isn't settled, and came out 0.11 eV above the valence-band top and 3.81 eV below the conduction-band bottom. It takes more than one electron at once (negative U), and there the charge +3 lies 0.06 eV higher, +2 lies 0.46 eV higher and +1 lies 0.09 eV higher. (0/−1) lies 2.11 eV above the valence-band top and 1.80 eV below the conduction-band bottom. (−1/−2) lies 2.84 eV above the valence-band top and 1.08 eV below the conduction-band bottom.", "Counting from the valence-band top, the study from r²SCAN's energies, in the same gap, has (+4/+3) at 0.29 eV; (+3/0) at 0.41 eV; (0/−1) at 2.19 eV; (−1/−2) at 2.88 eV. Not all of that study's levels are settled.", "At a charge of −2, it has 1 Cu at 1.77 Å and 3 Y at 2.27 Å, where O had 1 Cu at 1.81 Å and 3 Y at 2.28 Å. At a charge of −1, with one unpaired electron and 78% of the atoms' spin on one C, one Y and one Cu, it has 1 Cu at 1.76 Å and 3 Y at 2.30 to 2.36 Å, where O had 1 Cu at 1.81 Å and 3 Y at 2.28 Å. At a charge of 0, with two unpaired electrons and 47% of the atoms' spin on one C, it has 1 Cu at 1.75 Å and 3 Y at 2.43 Å, where O had 1 Cu at 1.81 Å and 3 Y at 2.28 Å. At a charge of +4, it has 1 O at 1.23 Å and 1 Cu at 1.77 Å, where O had 1 Cu at 1.81 Å and 3 Y at 2.28 Å (of which 3 Y are now 2.89 to 3.72 Å away), and lies 1.5 Å off the site, and one O atom has moved 2.7 Å towards the defect's site.", "At a charge of +2, HSE06 leaves a force of 1.6 eV/Å, net of any in the perfect cell, on an atom of a localised state that misses being stable by 0.46 eV, so that state might gain up to some tenths of an eV by relaxing.", "That near the valence-band top, and at so high a charge, (+4/0) may not lie in the gap at all, given the error of the correction for the cell's size.", "No charge more positive than +4 was calculated, though it may reach one, so a level may be missing. Each charge's spin was chosen in PBEsol, at a k-point that splits degenerate levels, so a higher one may be the true one. Only the nearest neighbours are listed, so longer bonds may be left out.", "HSE06 often makes so wide a gap too narrow, by a few tenths of an eV or, in the widest, by over 2 eV, so levels may lie further from one edge or both than is given, and one just inside the true gap may be missed.", "Another form of this crystal is 1 meV per atom lower, so this one may be unstable to a distortion that this supercell can't hold."]}, "run_times": {"this_property": ["Our DFT code, r²SCAN single point (4 atoms, 196 k-points): 4 s on 4 vCPUs (AMD EPYC).", "Our DFT code, HSE06 single point with band energies, 2 runs (4 atoms, 196 k-points): 15 s (bands at 1 k-point) and 17 s (bands at 3 k-points) on 16 vCPUs (AMD EPYC).", "Our DFT code, r²SCAN single point with band energies (4 atoms, 320 k-points, bands at 4 k-points): 4 s on 4 vCPUs (AMD EPYC).", "Our DFT code, r²SCAN DFPT Γ-point phonons, permittivity and Born charges with their ground state (4 atoms, 256 k-points, further k-points of its own for the field's response): 19 s on 4 vCPUs (AMD EPYC).", "pydefect, finite-size charge corrections, 37 runs: 1 to 3 s each on 4 vCPUs (AMD EPYC), summing to 94 s.", "Its runs, timed or not, include those on the perfect crystal, and the semilocal search for the defect's structures."]}}